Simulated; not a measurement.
{"formula": "PtSnO4", "space_group": "P2/m", "property": "infrared spectrum", "method": {"name": "r²SCAN, from the harmonic vibrations at Γ and the Born charges", "program": "dft", "known_error": "In our tests of r²SCAN on 200 measured infrared and Raman lines of 41 crystals, half of the frequencies were within 1.6% and nine in ten within 7%, soft ones worst, but no intensity was compared with a measurement."}, "notes": ["By symmetry, the optical modes are 4Ag + 2Bg, seen in Raman spectra alone; and 3Au + 6Bu, seen in infrared spectra alone.", "Only a few kinds of bond are examined in naming a mode's motion, so it may also stretch others.", "The lines are at their harmonic, transverse frequencies. Stability away from Γ wasn't calculated. Intensities are areas, averaged over directions and for a mole of the formula as it's written. A relative one has the largest as 100, and is null where symmetry forbids the line. Brackets give the direction of the field that is absorbed. Only the main shares of the kinetic energy are given.", "The values leave out spin–orbit coupling."], "caution": "Some of these results are doubtful; see the notes after them.", "structure": {"cell": {"a": 4.622, "b": 3.197, "c": 4.666, "beta": 90.5}, "sites": [["Pt", "1a", 0, 0, 0], ["Sn", "1h", 0.5, 0.5, 0.5], ["O", "2m", 0.2951, 0, 0.3141], ["O", "2n", 0.1977, 0.5, 0.8252]], "relaxed_in": "r²SCAN", "starting_structure": "a calculated one from the Open Quantum Materials Database"}, "values": {"infrared_active_lines": 9, "strongest_line_cm-1": 592, "its_intensity_km_per_mol": 1671, "total_intensity_km_per_mol": 4175, "highest_polar_longitudinal_frequency_cm-1": 748, "lines": [{"frequency_cm-1": 66, "symmetry": "Ag", "relative_intensity": null, "raman_active": true, "kinetic_energy": "O 100%"}, {"frequency_cm-1": 169, "symmetry": "Au (∥ b)", "relative_intensity": 1, "raman_active": false, "kinetic_energy": "Sn 58%, Pt 36%"}, {"frequency_cm-1": 214, "symmetry": "Bu (⊥ b)", "relative_intensity": 5, "raman_active": false, "kinetic_energy": "O 47%, Sn 45%"}, {"frequency_cm-1": 233, "symmetry": "Bu (⊥ b)", "relative_intensity": 14, "raman_active": false, "kinetic_energy": "Sn 67%, Pt 26%"}, {"frequency_cm-1": 285, "symmetry": "Bu (⊥ b)", "relative_intensity": 7, "raman_active": false, "kinetic_energy": "O 83%, Pt 15%"}, {"frequency_cm-1": 308, "symmetry": "Ag", "relative_intensity": null, "raman_active": true, "kinetic_energy": "O 100%"}, {"frequency_cm-1": 311, "symmetry": "Bu (⊥ b)", "relative_intensity": 0, "raman_active": false, "kinetic_energy": "O 47%, Pt 35%, Sn 18%"}, {"frequency_cm-1": 491, "symmetry": "Bg", "relative_intensity": null, "raman_active": true, "kinetic_energy": "O 100%", "motion": "stretches Sn–O"}, {"frequency_cm-1": 571, "symmetry": "Au (∥ b)", "relative_intensity": 80, "raman_active": false, "kinetic_energy": "O 83%", "motion": "stretches Sn–O"}, {"frequency_cm-1": 592, "symmetry": "Bu (⊥ b)", "relative_intensity": 100, "raman_active": false, "kinetic_energy": "O 91%", "motion": "stretches Pt–O and Sn–O"}, {"frequency_cm-1": 599, "symmetry": "Bg", "relative_intensity": null, "raman_active": true, "kinetic_energy": "O 100%", "motion": "stretches Pt–O"}, {"frequency_cm-1": 610, "symmetry": "Au (∥ b)", "relative_intensity": 8, "raman_active": false, "kinetic_energy": "O 93%", "motion": "stretches Pt–O"}, {"frequency_cm-1": 692, "symmetry": "Bu (⊥ b)", "relative_intensity": 33, "raman_active": false, "kinetic_energy": "O 92%", "motion": "stretches Sn–O and Pt–O"}, {"frequency_cm-1": 711, "symmetry": "Ag", "relative_intensity": null, "raman_active": true, "kinetic_energy": "O 100%", "motion": "stretches Sn–O and Pt–O"}, {"frequency_cm-1": 786, "symmetry": "Ag", "relative_intensity": null, "raman_active": true, "kinetic_energy": "O 100%", "motion": "stretches Pt–O and Sn–O"}]}, "ground_state": {"method": "r²SCAN", "program": "dft", "energy_above_hull_meV_per_atom": 27, "magnetic_order": "none"}, "notes_on_the_results": {"notes": ["The second strongest line, at 571 cm⁻¹, is 80% as strong as the strongest, so a small error could make them change places.", "The Born charges, as means over directions and each element's atoms, are 3.12 for Pt, 4.71 for Sn and −1.96 for O. A line's dipole needn't follow from the mean Born charges, since their principal values run from 1.11 to 4.58 for Pt and from −3.47 to −0.67 for O.", "The remaining notes are on the crystal's structure and ground state.", "In r²SCAN, a gap as narrow as this crystal's is often half the real one, or less."]}, "run_times": {"this_property": ["r²SCAN DFPT Γ-point phonons, permittivity and Born charges with their ground state (6 atoms, 512 k-points, 2,352-point k-mesh for the density and further k-points of its own for the field's response): 78 s on 16 vCPUs (Intel Xeon)."]}}